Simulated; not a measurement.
{"formula": "CaAg4Al", "space_group": "Cmmm", "property": "electric field gradients and quadrupole couplings", "method": {"name": "r²SCAN", "program": "dft", "known_error": "In our tests on 74 crystals, 83 quadrupole couplings of various elements lay typically 10% from the measured ones, and within 25% four times in five, though small ones can be far off."}, "notes": ["The gradients are for atoms at rest. Vzz is the tensor's principal value of largest size. A coupling is the size of eQVzz/h, for the isotope's tabulated quadrupole moment Q (Stone, IAEA, INDC(NDS)-0833, 2021). A site's number counts its element's sites in the structure's order."], "caution": "Some of these results are doubtful; see the notes after them.", "structure": {"cell": {"a": 5.691, "b": 9.227, "c": 4.582}, "sites": [["Ca", "2a", 0, 0, 0], ["Ag", "4f", 0.25, 0.25, 0.5], ["Ag", "4i", 0, 0.3443, 0], ["Al", "2c", 0.5, 0, 0.5]], "relaxed_in": "r²SCAN", "starting_structure": "a calculated one, made by putting other elements into a structure from the Materials Project or the Crystallography Open Database and relaxing it with the learned potential PET-OMat"}, "values": {"sites": {"Ca": {"Vzz_1e21_V_per_m2": 1.94, "asymmetry": 0.34, "isotope": "43Ca", "quadrupole_coupling_size_MHz": 1.92, "highest_NQR_line_MHz": 0.406}, "Ag1": {"Vzz_1e21_V_per_m2": 7.3, "asymmetry": 0.36}, "Ag2": {"Vzz_1e21_V_per_m2": -6.47, "asymmetry": 0.48}, "Al": {"Vzz_1e21_V_per_m2": 1.07, "asymmetry": 0.2, "Vzz_axis": "along a", "isotope": "27Al", "quadrupole_coupling_size_MHz": 3.79, "highest_NQR_line_MHz": 1.13}}}, "ground_state": {"method": "r²SCAN", "program": "dft", "energy_above_hull_meV_per_atom": 0, "magnetic_order": "none"}, "notes_on_the_results": {"notes": ["By Löwdin's projections, Al's p orbital along the axis of Vzz holds 0.99 electrons, and the two across it 0.97 each on average. These counts move charge from anions to cations, so they compare only between sites with like neighbours, and to about 0.03 electron. In our tests an imbalance of under 0.2 electron followed the gradient poorly.", "At Ca, Ag1 and Ag2, a coarser mesh of k-points may change the gradient by up to a quarter, or by 0.04 × 10²¹ V/m² where it is small."]}, "run_times": {"this_property": ["r²SCAN single point with electric field gradients (6 atoms, 3,240 k-points): 19 s on 16 vCPUs (AMD EPYC).", "r²SCAN single point with electric field gradients (6 atoms, 1,536 k-points): 26 s on 4 vCPUs (AMD EPYC).", "r²SCAN single point (6 atoms, 756 k-points): 28 s on 4 vCPUs (AMD EPYC).", "Together these used 8.7 vCPU-minutes."]}}